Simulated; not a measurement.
{"formula": "HfOs", "space_group": "Pm-3m", "property": "orbital make-up of the electronic states", "method": {"name": "r²SCAN, with Löwdin's projections of the states", "program": "our DFT code", "known_error": "In our tests on 61 crystals, our DFT code and VASP agreed within 0.05 eV on a centre and 1 point on a share nine times in ten, but another choice of orbitals often changes a share by 10 to 60% of itself, and typically moves a centre by 0.1 eV, or by 0.3 for an early metal's d and 0.7 for a metal's p."}, "notes": ["Our DFT code projects the states on free atoms' orbitals, made orthogonal by Löwdin's method, and our own script averages over energy, so counts and shares are approximate.", "A shell's centre is the mean energy of the middle 80% of its filled states, over all its element's atoms, and its marks are the means around their 10% and 90% points. Its count includes its share of the bonds, so a formally empty shell has one too.", "Energies are from the Fermi level, and states are counted down to −12 eV, or −17 for Hf 5d. A shell may have gaps between its marks, so its centre is a mean and needn't be a level. Weight in a distant band can pull a mark far out, and the centre too.", "Densities of states are of both spins, and are converged to about 5%, except beside narrow peaks and in dips. Those at the Fermi level are averaged over about 0.1 eV, so beside a steep edge they take in its tail.", "The rest of the states lies in shells that aren't named, such as most elements' outer s, or in no orbital, as between the atoms. Most metals' empty p shells aren't projected on, so their neighbours' counts and shares take in part of that weight.", "These states are calculated without spin–orbit coupling, which would split Hf 5d and Os 5d."], "structure": {"cell": {"a": 3.244}, "sites": [["Hf", "1a", 0, 0, 0], ["Os", "1b", 0.5, 0.5, 0.5]], "relaxed_in": "r²SCAN", "starting_structure": "a measured one from the Crystallography Open Database"}, "values": {"filled_shells": {"Hf 5d": {"electrons_per_atom": 3.0, "centre_eV": -3.33, "lower_mark_eV": -5.4, "upper_mark_eV": -1.4}, "Os 5d": {"electrons_per_atom": 7.0, "centre_eV": -3.02, "lower_mark_eV": -4.9, "upper_mark_eV": -1.6}}, "states_at_the_fermi_level_per_eV_per_atom": 0.13, "mean_states_per_eV_per_atom_in_ranges_from_the_fermi_level": {"−1.5 to 0 eV": 0.37, "−0.3 to 0 eV": 0.14, "0 to 0.3 eV": 0.12, "0 to 1.5 eV": 0.61}, "shares_at_the_fermi_level_percent": {"Hf 5d": 46, "Os 5d": 22, "the rest": 32}, "states_at_the_fermi_level_per_eV_per_atom_of_its_element": {"Hf 5d": 0.12, "Os 5d": 0.059}}, "ground_state": {"method": "r²SCAN", "program": "our DFT code", "energy_above_hull_meV_per_atom": 0, "magnetic_order": "none"}, "notes_on_the_results": {"notes": ["Within 1.5 eV of the Fermi level the density of states, per eV and atom and averaged over about 0.1 eV, is highest (1.51) at +1.15 eV. Within 1.5 eV of the Fermi level it is lowest (0.11) at +0.25 eV."]}, "run_times": {"this_property": ["Our DFT code, r²SCAN single point with density of states (2 atoms, 11×11×11 k-mesh, 20×20×20 k-mesh for the density of states): 6 s on 4 vCPUs (AMD EPYC)."]}}